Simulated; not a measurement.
{"formula": "Ra2Cr2OSe2F2", "space_group": "I4/mmm", "property": "relaxed structure and formation energy", "method": {"name": "r²SCAN", "program": "dft", "known_error": "On oxides and halides in our tests, it missed measured formation enthalpies by 0.07 eV per atom and volumes by 1% on average."}, "notes": ["DFT took every step of the relaxation. No distortion of lower symmetry was looked for, except any that an order of spins or orbitals brings, so the crystal may be unstable against one.", "The values with spin–orbit coupling rest on a further run, with no atom moved and the spins started along c. All the others leave it out.", "The hull is built from a list of measured and predicted phases of these elements, in the same method. Most of those were relaxed by a learned potential and then loosely by DFT, which in a few left the potential's cell as it was.", "In our tests the cohesive energies of 22 transition metals missed by 0.4 eV per atom on average, and a compound carries its elements' errors in proportion.", "Our list of phases has no other structure of this formula, so none was compared.", "Nearly all the compounds of Ra from which the hull is built are copies of like elements' compounds, so a missing competing phase is likelier than usual.", "Radium has no stable isotope, so this crystal is radioactive.", "Without a U, r²SCAN can turn an insulating oxide or halide with moments into a metal.", "r²SCAN can give a metal moments that are too large, or that the real one lacks, and can choose the wrong order.", "r²SCAN puts the magnetic metals Cr, Fe and Co too low in energy beside many of their compounds, so this crystal's energy above the hull may be too high."], "caution": "Some of these results are doubtful; see the notes after them.", "values": {"formation_energy_eV_per_atom": -2.402, "energy_above_hull_meV_per_atom": 67, "cohesive_energy_eV_per_atom": 4.57, "band_gap_eV": 0.0, "states_at_fermi_level_per_eV_per_atom": 0.12, "unenhanced_sommerfeld_coefficient_mJ_per_K2_per_mol_of_atoms": 0.27, "density_g_per_cm3": 6.94, "volume_Å3_per_atom": 20.43, "magnetic_order": "antiferromagnetic", "kind_of_order_is_decided_in_this_method": true, "net_moment_μB_per_formula_unit": 0.0, "formation_energy_with_spin_orbit_eV_per_atom": -2.401, "band_gap_with_spin_orbit_eV": 0.0, "states_at_fermi_level_with_spin_orbit_per_eV_per_atom": 0.11, "dimensions_of_bonding": 3, "is_polar": false, "nearest_neighbours_Å": {"Cr–O": 2.11, "Ra–F": 2.7, "Cr–Se": 2.76}, "neighbours": {"Ra": "4 F at 2.70 Å, 4 Se at 3.43 Å and 1 O at 3.49 Å", "Cr": "2 O at 2.11 Å (180° apart), 4 Se at 2.76 Å and 4 Cr at 2.98 Å [CrO₂Se₄ octahedron, angles 81 to 99°]", "O": "4 Cr at 2.11 Å and 2 Ra at 3.49 Å", "Se": "4 Cr at 2.76 Å and 4 Ra at 3.43 Å", "F": "4 Ra at 2.70 Å"}, "lowest_mixture_of_other_formulas": [{"formula": "RaF2", "space_group": "Fm-3m", "share_of_atoms": 0.333, "formation_energy_eV_per_atom": -4.072}, {"formula": "RaSe", "space_group": "Fm-3m", "share_of_atoms": 0.222, "formation_energy_eV_per_atom": -2.247, "structure_is_by_analogy": true}, {"formula": "Cr3Se4", "space_group": "C2/m", "share_of_atoms": 0.194, "formation_energy_eV_per_atom": -0.826, "structure_is_from": "the Materials Project"}, {"formula": "Cr2O3", "space_group": "R-3c", "share_of_atoms": 0.185, "formation_energy_eV_per_atom": -2.435, "structure_is_from": "the Materials Project"}, {"formula": "Cr", "share_of_atoms": 0.065}], "energy_above_that_mixture_meV_per_atom": 67}, "structure": {"cell": {"a": 4.214, "c": 20.708}, "sites": [["Ra", "4e", 0, 0, 0.1685], ["Cr", "4c", 0, 0.5, 0], ["O", "2a", 0, 0, 0], ["Se", "4e", 0, 0, 0.4136], ["F", "4d", 0, 0.5, 0.25]], "relaxed_in": "r²SCAN", "before_relaxation": {"source": "a guess, made by putting other elements into a known structure and scaling its cell", "space_group": "I4/mmm", "cell": {"a": 4.313, "c": 19.989}, "sites": [["Ra", "4e", 0, 0, 0.1714], ["Cr", "4c", 0, 0.5, 0], ["O", "2a", 0, 0, 0], ["Se", "4e", 0, 0, 0.4065], ["F", "4d", 0, 0.5, 0.25]]}}, "notes_on_the_results": {"notes": ["The states at the Fermi level are averaged over about 0.1 eV. Its bands overlap so little that this average may be what gives it most of them, so they and the Sommerfeld coefficient are only rough.", "Through its 1 O, 4 Se and 4 F, Ra shares faces with 4 Ra and 4 Cr, edges with 4 Ra, and corners with 5 Ra and 8 Cr. Through its 2 O and 4 Se, Cr shares faces with 4 Ra and 4 Cr, edges with 2 Cr, and corners with 8 Ra and 2 Cr (Cr–O–Cr 180°).", "The formation energy is relative to bcc Ra, antiferromagnetic bcc Cr, O₂ molecules, trigonal Se and F₂ molecules.", "It has no gap, as the valence and conduction bands overlap, by at least 0.03 eV.", "With spin–orbit coupling it has no gap, as the valence and conduction bands touch. Without it there is none, as they touch."]}, "run_times": {"relaxation_and_ground_state": ["r²SCAN single point, 7 runs (spin-polarised): from 35 s (9 atoms, 64 k-points) to 2.1 min (9 atoms, 512 k-points) on 4 vCPUs (Intel Xeon), summing to 7.4 min.", "r²SCAN single point, 5 runs (spin-polarised): from 9 s (18 atoms, 100 k-points, light settings) to 56 s (36 atoms, 50 k-points, light settings) on 16 vCPUs, summing to 2.5 min.", "r²SCAN relaxation, 4 runs (spin-polarised): from 41 s (9 atoms, 243 k-points, 9 steps) to 3.0 min (18 atoms, 100 k-points, 7 steps) on 16 vCPUs, summing to 6.8 min.", "r²SCAN single point with band energies, 3 runs (9 atoms, 576 k-points, spin-polarised): from 19 s (bands at 23 k-points) to 64 s (bands at 208 k-points) on 16 vCPUs, summing to 2.0 min.", "r²SCAN single point with density of states (9 atoms, 147 k-points, 1,176-point k-mesh for the density of states, spin-polarised): 13 s on 16 vCPUs (AMD EPYC).", "r²SCAN+SOC single point with density of states (9 atoms, 147 k-points, 1,176-point k-mesh for the density of states): 2.9 min on 16 vCPUs (Intel Xeon).", "r²SCAN+SOC single point with band energies (9 atoms, 147 k-points, bands at 19 k-points): 2.0 min on 16 vCPUs (Intel Xeon).", "Together these used 4.9 vCPU-hours."]}}